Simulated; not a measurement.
{"formula": "Mo3Mn", "space_group": "Pm-3n", "property": "Bader charges", "method": {"name": "r²SCAN, with Bader's analysis of the density", "program": "our DFT code", "known_error": "In our tests on over 100 crystals, our DFT code's and VASP's mean charges of an element differed by 0.01 e in the median, and by about 0.3 e at most, in perchlorates, where our DFT code's match a calculation with all the electrons."}, "notes": ["A Bader charge is not an oxidation state: in a salt it's usually smaller, and in an alloy it also counts how the atoms share the space.", "Our own script averages the atoms' charges, and gives any maximum of the density on a bond between two like atoms of a non-metal or metalloid to those atoms.", "Electrons between the atoms, as in an electride, count as an atom's unless the density has a maximum there.", "The remaining notes are on the crystal's structure and ground state.", "r²SCAN can give a metal moments that are too large, or that the real one lacks, and can choose the wrong order."], "structure": {"cell": {"a": 4.932}, "sites": [["Mo", "6c", 0.25, 0, 0.5], ["Mn", "2a", 0, 0, 0]], "relaxed_in": "r²SCAN", "starting_structure": "a calculated one from the Alexandria database"}, "values": {"mean_charges_e": {"Mo": -0.02, "Mn": 0.05}, "mean_basin_volumes_Å3": {"Mo": 15.9, "Mn": 12.2}}, "ground_state": {"method": "r²SCAN", "program": "our DFT code", "energy_above_hull_meV_per_atom": 64, "magnetic_order": "antiferromagnetic"}, "run_times": {"this_property": ["Our DFT code, r²SCAN single point with Bader charges (16 atoms, 432 k-points, spin-polarised): 20 s on 16 vCPUs (AMD EPYC)."]}}